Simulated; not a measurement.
{"formula": "Sr2GaSiP", "space_group": "P2_1/m", "property": "lattice thermal conductivity", "of": {"temperature_K": 600}, "method": {"name": "the phonons' Boltzmann equation with three-phonon, four-phonon and isotope scattering, and wave-like tunnelling between branches, on forces from r²SCAN+rVV10", "program": "The DFT code, phono3py 4.13 and FourPhonon 1.3, with our own scripts for the force constants", "known_error": "In our test of r²SCAN near 300 K on 44 crystals that are bonded in three dimensions, it lay typically 13% above single crystals' measured values and 50% above polycrystals', and one in ten was off by a factor of 2."}, "notes": ["The crystal is taken as perfectly ordered, and any mixing of its elements on one kind of site, as in a solid solution, would usually lower the conductivity, and greatly if their masses differ widely.", "The conductivity is a mean over directions, for the perfect lattice as it is at 0 K, whether or not that survives to this temperature.", "The force constants were fitted to the forces in 142 randomly displaced supercells, without the long-range forces of Born charges, for which the crystal's gap in r²SCAN+rVV10 is too narrow.", "The strongest bonds set the cubic forces' share, which says little of a loosely held atom.", "The carriers' medians are weighted by the heat that each mode carries, and that of the free path needn't be the product of the other two. These medians follow whichever modes still carry the heat, so more scattering can raise them.", "The carriers' speed along a direction is only its part that way, and the figures that name no direction are of the mean.", "Branches are counted from the lowest at each wavevector.", "The phonons' mesh has 945 wavevectors, and a listed mode's share of the heat is that of all its equivalent wavevectors together. The modes nearest Γ also stand for the longer waves that the mesh misses, so their shares, and those of the lowest frequencies, depend on the mesh. The four-phonon rates are sampled at random, so the lifetime and share of a mode that is scattered mostly that way can be far off.", "Tunnelling between branches is in the conductivity, and is left out of the shares of the heat and of the medians.", "An element's sites are numbered in the order in which the structure lists them.", "Wavevectors q are in the reciprocal axes of the conventional cell."], "caution": "The crystal's structure or ground state is in some doubt; see the notes after the results.", "structure": {"cell": {"a": 7.446, "b": 4.199, "c": 9.317, "beta": 107.5}, "sites": [["Sr", "2e", 0.1842, 0.25, 0.4029], ["Sr", "2e", 0.231, 0.25, 0.964], ["Ga", "2e", 0.5024, 0.25, 0.7344], ["Si", "2e", 0.68, 0.25, 0.3004], ["P", "2e", 0.823, 0.25, 0.8232]], "relaxed_in": "r²SCAN+rVV10", "starting_structure": "a calculated one from the Alexandria database"}, "values": {"conductivity_W_per_m_K": 1.5, "conductivity_by_axis_W_per_m_K": {"a": 1.0, "b": 2.5, "c": 0.95}, "principal_conductivities_W_per_m_K": [0.93, 1.1, 2.5], "isotopically_pure_conductivity_W_per_m_K": 1.5, "conductivity_in_100_nm_grains_W_per_m_K": 1.2, "conductivity_by_axis_within_one_100_nm_grain_W_per_m_K": {"a": 0.79, "b": 2.0, "c": 0.77}, "frequency_below_which_heat_is_carried_in_100_nm_grains_cm-1": {"50%": 59, "90%": 121}, "percent_of_heat_by_the_lowest_three_branches_in_100_nm_grains": 53, "lattice_thermal_diffusivity_mm2_per_s": 1.0, "isochoric_heat_capacity_MJ_per_m3_K": 1.47, "heat_carriers": {"median_free_path_nm": 11, "median_speed_km_per_s": 2.2, "median_lifetime_ps": 5.1, "percent_of_heat_capacity_that_carries_half_the_heat": 1.3}, "heat_carriers_along_the_best_direction": {"median_speed_km_per_s": 1.9, "median_lifetime_ps": 4.0, "percent_of_heat_capacity_that_carries_half_the_heat": 1.3}, "heat_carriers_along_the_worst_direction": {"median_speed_km_per_s": 1.5, "median_lifetime_ps": 6.6, "percent_of_heat_capacity_that_carries_half_the_heat": 0.47}, "frequency_below_which_heat_is_carried_cm-1": {"50%": 47, "90%": 115}, "percent_of_heat_by_frequency_cm-1": {"0 to 20": 11, "20 to 40": 32, "40 to 60": 17, "60 to 80": 11, "80 to 100": 12, "100 to 120": 9, "120 to 140": 4, "over 140": 4}, "percent_of_heat_by_branch": {"1": 16, "2": 22, "3": 24, "4": 4, "5": 4, "6": 3, "7 to 30": 27}, "modes_that_carry_the_most_heat": [{"branch": 3, "at": "q = (0, 1/15, 0)", "equivalent_wavevectors": 2, "frequency_cm-1": 29, "speed_km_per_s": 5.3, "lifetime_ps": 33, "percent_of_heat": 4.2}, {"branch": 3, "at": "q = (1/9, 1/15, 0)", "equivalent_wavevectors": 4, "frequency_cm-1": 35, "speed_km_per_s": 4.8, "lifetime_ps": 19, "percent_of_heat": 3.3}, {"branch": 1, "at": "q = (0, 1/15, 0)", "equivalent_wavevectors": 2, "frequency_cm-1": 12, "speed_km_per_s": 2.5, "lifetime_ps": 83, "percent_of_heat": 2.3}, {"branch": 2, "at": "q = (1/9, 0, 0)", "equivalent_wavevectors": 2, "frequency_cm-1": 13, "speed_km_per_s": 2.5, "lifetime_ps": 92, "percent_of_heat": 2.3}, {"branch": 3, "at": "q = (0, 0, 1/7)", "equivalent_wavevectors": 2, "frequency_cm-1": 23, "speed_km_per_s": 4.2, "lifetime_ps": 25, "percent_of_heat": 1.8}, {"branch": 2, "at": "q = (0, 1/15, 1/7)", "equivalent_wavevectors": 4, "frequency_cm-1": 21, "speed_km_per_s": 2.7, "lifetime_ps": 30, "percent_of_heat": 1.7}, {"branch": 3, "at": "q = (0, 1/15, 1/7)", "equivalent_wavevectors": 4, "frequency_cm-1": 35, "speed_km_per_s": 4.7, "lifetime_ps": 8.7, "percent_of_heat": 1.4}, {"branch": 3, "at": "q = (1/9, 1/15, −1/7)", "equivalent_wavevectors": 4, "frequency_cm-1": 37, "speed_km_per_s": 4.6, "lifetime_ps": 8.6, "percent_of_heat": 1.3}], "heat_capacity_weighted_anharmonic_linewidth_percent_of_frequency": 3.4, "cubic_forces_at_classical_thermal_displacements_percent_of_harmonic": 28, "four_phonon_percent_of_heat_carrying_phonons_scattering": 16, "tunnelling_percent_of_conductivity": 9}, "ground_state": {"method": "r²SCAN+rVV10", "program": "dft", "energy_above_hull_meV_per_atom": 102, "magnetic_order": "none"}, "notes_on_the_results": {"notes": ["The direction of the lowest principal value lies 19° from c.", "The conductivity would be 20% higher without four-phonon scattering, and 2% lower in the relaxation-time approximation.", "Our own correction for the longest sound waves, which phono3py's mesh samples poorly, gives 11% of the conductivity.", "The grains' walls are taken to scatter every phonon. The conductivity in grains includes 0.13 W/(m K) of tunnelling, which was calculated again with the walls' scattering added to the modes' widths. The values by axis within one grain include tunnelling.", "Tunnelling isn't calculated again for the mean values without four-phonon scattering and with one isotope of each element, but is held at 0.13 W/(m K).", "By the fitted force constants, the lowest optical mode at Γ is 64 cm⁻¹, moving the atoms mostly along b, with 65% of its kinetic energy on Sr (34% on Sr2 and 31% on Sr1), 19% on Ga and 13% on P; and the lowest mode of the waves that double the cell, at q = (0, 0, 1/2), is 30 cm⁻¹, moving the atoms mostly along a, with 45% of its kinetic energy on Sr (41% on Sr2), 31% on Ga, 13% on P and 11% on Si. Under 40 cm⁻¹ the fit can be off by tens of cm⁻¹, and can hide a weak instability. A mode can be low because its atoms are heavy, so these shares needn't show which atom is held most loosely.", "A separate calculation of its harmonic spectrum, by frozen waves, found no imaginary mode at its own wavevectors.", "The remaining notes are on the crystal's structure and ground state.", "In r²SCAN+rVV10, a gap as narrow as this crystal's is often half the real one, or less."]}, "run_times": {"this_property": ["Drawing of randomly displaced supercells: 1 s on 4 vCPUs (AMD EPYC).", "r²SCAN+rVV10 single point, 146 runs: from 9 s (30 atoms, 24 k-points) to 1.8 min (50 atoms, 40 k-points) on 16 vCPUs, summing to 71 min.", "phono3py and FourPhonon, phonon Boltzmann transport with three-phonon scattering and randomly sampled four-phonon processes, after a fit of force constants to given forces (10 atoms, 945 three-phonon q-points): 6.8 min on 16 vCPUs (AMD EPYC).", "Together these used 21 vCPU-hours."]}}